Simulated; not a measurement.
{"formula": "Ba3P2", "space_group": "P-3m1", "property": "band gap", "method": {"name": "HSE06, without phonons or spin–orbit coupling, but for the values that name the coupling", "program": "dft", "known_error": "In our tests on 27 semiconductors to which it gave under 1 eV, HSE06 missed the measured gap by 0.2 eV on average."}, "caution": "The crystal's structure or ground state is in some doubt; see the notes after the results.", "values": {"band_gap_eV": 0.82, "gap_type": "indirect", "valence_top_at": "Γ", "conduction_bottom_at": "K", "least_direct_gap_eV": 1.0, "least_direct_gap_at": "K", "band_gap_with_spin_orbit_eV": 0.82}, "structure": {"cell": {"a": 5.444, "c": 6.86}, "sites": [["Ba", "1a", 0, 0, 0], ["Ba", "2d", "1/3", "2/3", 0.3026], ["P", "2d", "1/3", "2/3", 0.7843]], "relaxed_in": "r²SCAN+rVV10", "starting_structure": "a calculated one from the Alexandria database"}, "ground_state": {"method": "r²SCAN+rVV10", "program": "dft", "energy_above_hull_meV_per_atom": 26, "band_gap_eV": 0.48, "magnetic_order": "none"}, "notes_on_the_results": {"notes": ["Spin–orbit coupling doesn't change the gap in r²SCAN on this structure, and so is taken not to change HSE06's.", "The remaining notes are on the crystal's structure and ground state.", "The crystal lies 26 meV per atom above another structure of this formula, one from the Materials Project in space group I-42d."]}, "run_times": {"this_property": ["HSE06 single point with band energies (5 atoms, 100 k-points, bands at 2 k-points): 14 s on 16 vCPUs (AMD EPYC).", "r²SCAN single point, 2 runs (5 atoms): 6 s (72 k-points) and 9 s (288 k-points) on 4 vCPUs (AMD EPYC).", "r²SCAN single point with band energies, 3 runs (5 atoms, 144 k-points): from 8 s (bands at 17 k-points) to 14 s (bands at 105 k-points) on 4 vCPUs (AMD EPYC), summing to 30 s.", "r²SCAN+SOC single point with band energies (5 atoms, 100 k-points, with a search for the band edges over many further k-points): 6 s on 16 vCPUs (AMD EPYC).", "Together these used 8.3 vCPU-minutes.", "Of these, the runs added for a study of the band edges with spin–orbit coupling (methods run: r²SCAN, r²SCAN+SOC) used 4.6 vCPU-minutes.", "A calculation may also rest on runs that weren't added for it."]}}